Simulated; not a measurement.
{"formula": "LiLuNiSn", "space_group": "F-43m", "property": "effective masses", "method": {"name": "r²SCAN without spin–orbit coupling or phonons, as the bare bands' conductivity masses, averaged over each edge's carriers at 300 K", "program": "The DFT code and BoltzTraP2 26.3.1", "known_error": "We have no test on the edges of a gap that may lie between d levels, whose masses depend strongly on the functional."}, "notes": ["The distance to the next band is the least at one k-point, among the states within 0.1 eV of the edge.", "Spin–orbit coupling on its heavy atoms can change the masses markedly.", "Coordinates of k are in the reciprocal axes of the conventional cell.", "The remaining notes are on the crystal's structure and ground state.", "In an intermetallic compound, boride, carbide or silicide of a transition metal, the gap in r²SCAN can be too wide as well as too narrow."], "values": {"electron_mass_mₑ": 0.72, "electron_density_of_states_mass_mₑ": 4.2, "effective_density_of_conduction_states_at_300_K_per_cm3": 2.1e+20, "conduction_bottom_at": "near k = (0.67, 0, 0)", "distance_to_the_next_conduction_band_eV": 1.18, "hole_mass_mₑ": 0.3, "hole_density_of_states_mass_mₑ": 1.7, "effective_density_of_valence_states_at_300_K_per_cm3": 5.4e+19, "valence_top_at": "near k = (0.25, 0.25, 0)", "distance_to_the_next_valence_band_eV": 0.36}, "structure": {"cell": {"a": 6.42}, "sites": [["Li", "4a", 0, 0, 0], ["Lu", "4c", 0.25, 0.25, 0.25], ["Ni", "4b", 0.5, 0.5, 0.5], ["Sn", "4d", 0.75, 0.75, 0.75]], "relaxed_in": "r²SCAN", "starting_structure": "a calculated one from the Open Quantum Materials Database"}, "ground_state": {"method": "r²SCAN", "program": "dft", "energy_above_hull_meV_per_atom": 0, "magnetic_order": "none"}, "run_times": {"this_property": ["r²SCAN single point with band energies, 7 runs (4 atoms, 7×7×7 k-mesh): from 5 s (bands at 35 k-points) to 17 s (bands at 320 k-points) on 4 vCPUs (Intel Xeon), summing to 74 s.", "BoltzTraP2, band interpolation and Boltzmann transport (4 atoms, 4 bands, 633 irreducible k-points): 43 s on 4 vCPUs (Intel Xeon).", "Together these used 7.8 vCPU-minutes."]}}